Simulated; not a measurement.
{"formula": "MnNb4O12", "space_group": "P1", "property": "lattice thermal conductivity", "of": {"temperature_K": 300}, "method": {"name": "the phonons' Boltzmann equation with three-phonon, four-phonon and isotope scattering but none by spins, and wave-like tunnelling between branches, on forces from r²SCAN+U", "program": "The DFT code, phono3py 4.13 and FourPhonon 1.3, with our own scripts for the force constants", "known_error": "In our test of r²SCAN near 300 K on 44 crystals that are bonded in three dimensions, it lay typically 13% above single crystals' measured values and 50% above polycrystals', and one in ten was off by a factor of 2. None of those was a metal or a magnet, or held hydrogen."}, "notes": ["The crystal is taken as perfectly ordered, and any mixing of its elements on one kind of site, as in a solid solution, would usually lower the conductivity, and greatly if their masses differ widely.", "The conductivity is a mean over directions, for the perfect lattice as it is at 0 K, whether or not that survives to this temperature.", "The force constants were fitted to the forces in 142 randomly displaced supercells, with Born charges found by perturbation theory with PBEsol+U, on the crystal as relaxed in that, with a U of 3.9 eV on Mn.", "The forces are those of the antiferromagnetic state that was calculated, at 0 K. Heat that the spins carry is left out, and so is their scattering of phonons. That scattering would lower the lattice's part, above all where the spins are disordered. In our test at 300 K, MnF₂, MnO and MnTe, and NiO and Fe₂O₃ with a U, came out at 0.7 to 1.4 times their measured conductivities, but Cr₂O₃ at 3.4 times.", "The strongest bonds set the cubic forces' share, which says little of a loosely held atom.", "The carriers' medians are weighted by the heat that each mode carries, and that of the free path needn't be the product of the other two. These medians follow whichever modes still carry the heat, so more scattering can raise them.", "Branches are counted from the lowest at each wavevector.", "The phonons' mesh has 405 wavevectors, and a listed mode's share of the heat is that of all its equivalent wavevectors together. The modes nearest Γ also stand for the longer waves that the mesh misses, so their shares, and those of the lowest frequencies, depend on the mesh.", "Tunnelling between branches is in the conductivity, and is left out of the shares of the heat and of the medians.", "An element's sites are numbered in the order in which the structure lists them.", "The heat capacity and the diffusivity too are the vibrations' alone.", "Wavevectors q are in the reciprocal axes of the conventional cell.", "The remaining notes are on the crystal's structure and ground state.", "In our tests on oxides, the gap in r²SCAN with a U missed measured ones by 0.5 eV on average, and was about as often too wide as too narrow.", "r²SCAN+U can choose the wrong magnetic order, or give one to a crystal that really has none."], "structure": {"cell": {"a": 5.067, "b": 5.544, "c": 7.592, "alpha": 83.86, "beta": 88.9, "gamma": 89.72}, "sites": [["Mn", "1a", 0.0003, -0.001, 0.0002], ["Nb", "1a", 0.0119, 0.6032, 0.7944], ["Nb", "1a", 0.4707, 0.1175, 0.2945], ["Nb", "1a", 0.5098, 0.1384, 0.7801], ["Nb", "1a", 0.9732, 0.6076, 0.3171], ["O", "1a", 0.1029, 0.6827, 0.0587], ["O", "1a", 0.1865, 0.9547, 0.7784], ["O", "1a", 0.1899, 0.3416, 0.3588], ["O", "1a", 0.2998, 0.8417, 0.3687], ["O", "1a", 0.3232, 0.138, 0.055], ["O", "1a", 0.3353, 0.4616, 0.7553], ["O", "1a", 0.6047, 0.1281, 0.5534], ["O", "1a", 0.6851, 0.4496, 0.2565], ["O", "1a", 0.7236, 0.8578, 0.8804], ["O", "1a", 0.8155, 0.9711, 0.2159], ["O", "1a", 0.8363, 0.3024, 0.8892], ["O", "1a", 0.8769, 0.6437, 0.5706]], "relaxed_in": "r²SCAN+U (U = 1.7 eV on Mn)", "starting_structure": "a calculated one from the Materials Project"}, "values": {"conductivity_W_per_m_K": 4.7, "conductivity_by_axis_W_per_m_K": {"a": 5.2, "b": 5.0, "c": 4.0}, "principal_conductivities_W_per_m_K": [3.9, 4.9, 5.4], "isotopically_pure_conductivity_W_per_m_K": 4.7, "conductivity_in_100_nm_grains_W_per_m_K": 3.2, "conductivity_by_axis_within_one_100_nm_grain_W_per_m_K": {"a": 3.5, "b": 3.5, "c": 2.7}, "frequency_below_which_heat_is_carried_in_100_nm_grains_cm-1": {"50%": 71, "90%": 166}, "percent_of_heat_by_the_lowest_three_branches_in_100_nm_grains": 72, "lattice_thermal_diffusivity_mm2_per_s": 1.9, "isochoric_heat_capacity_MJ_per_m3_K": 2.46, "heat_carriers": {"median_free_path_nm": 35, "median_speed_km_per_s": 3.1, "median_lifetime_ps": 9.2, "percent_of_heat_capacity_that_carries_half_the_heat": 0.57}, "frequency_below_which_heat_is_carried_cm-1": {"50%": 61, "90%": 125}, "percent_of_heat_by_frequency_cm-1": {"0 to 25": 11, "25 to 50": 29, "50 to 75": 27, "75 to 100": 15, "100 to 125": 7, "125 to 150": 3, "150 to 175": 1, "175 to 200": 1, "200 to 225": 1, "over 225": 4}, "percent_of_heat_by_branch": {"1": 33, "2": 27, "3": 21, "4": 6, "5": 4, "6": 1, "7 to 51": 8}, "modes_that_carry_the_most_heat": [{"branch": 1, "at": "q = (1/9, 0, 0)", "equivalent_wavevectors": 2, "frequency_cm-1": 23, "speed_km_per_s": 3.2, "lifetime_ps": 100, "percent_of_heat": 4.0}, {"branch": 1, "at": "q = (0, 1/9, 0)", "equivalent_wavevectors": 2, "frequency_cm-1": 21, "speed_km_per_s": 3.3, "lifetime_ps": 92, "percent_of_heat": 3.4}, {"branch": 2, "at": "q = (0, 0, 1/5)", "equivalent_wavevectors": 2, "frequency_cm-1": 30, "speed_km_per_s": 2.9, "lifetime_ps": 78, "percent_of_heat": 3.4}, {"branch": 3, "at": "q = (0, 1/9, 0)", "equivalent_wavevectors": 2, "frequency_cm-1": 42, "speed_km_per_s": 6.2, "lifetime_ps": 25, "percent_of_heat": 3.3}, {"branch": 3, "at": "q = (1/9, 0, 0)", "equivalent_wavevectors": 2, "frequency_cm-1": 42, "speed_km_per_s": 5.5, "lifetime_ps": 24, "percent_of_heat": 2.8}, {"branch": 1, "at": "q = (0, 0, 1/5)", "equivalent_wavevectors": 2, "frequency_cm-1": 25, "speed_km_per_s": 2.9, "lifetime_ps": 62, "percent_of_heat": 2.7}, {"branch": 3, "at": "q = (0, 0, 1/5)", "equivalent_wavevectors": 2, "frequency_cm-1": 58, "speed_km_per_s": 6.0, "lifetime_ps": 11, "percent_of_heat": 2.0}, {"branch": 3, "at": "q = (0, 1/9, 1/5)", "equivalent_wavevectors": 2, "frequency_cm-1": 67, "speed_km_per_s": 5.9, "lifetime_ps": 13, "percent_of_heat": 1.8}], "heat_capacity_weighted_anharmonic_linewidth_percent_of_frequency": 2.4, "cubic_forces_at_classical_thermal_displacements_percent_of_harmonic": 14, "four_phonon_percent_of_heat_carrying_phonons_scattering": 6, "tunnelling_percent_of_conductivity": 9}, "ground_state": {"method": "r²SCAN+U", "program": "dft", "energy_above_hull_meV_per_atom": 53, "magnetic_order": "antiferromagnetic"}, "notes_on_the_results": {"notes": ["The direction of the lowest principal value lies 10° from the normal to a and b.", "The conductivity would be 6% higher without four-phonon scattering, and unchanged in the relaxation-time approximation.", "Our own correction for the longest sound waves, which phono3py's mesh samples poorly, gives 16% of the conductivity.", "The grains' walls are taken to scatter every phonon. The conductivity in grains includes 0.43 W/(m K) of tunnelling, which was calculated again with the walls' scattering added to the modes' widths. The values by axis within one grain include tunnelling.", "Tunnelling isn't calculated again for the mean values without four-phonon scattering and with one isotope of each element, but is held at 0.43 W/(m K).", "By the fitted force constants, the lowest optical mode at Γ is 71 cm⁻¹, with 85% of its kinetic energy on Nb (22% on Nb4 and 22% on Nb2) and 14% on O; and the lowest mode of the waves that double the cell, at q = (1/2, 1/2, 0), is 42 cm⁻¹, with 86% of its kinetic energy on Nb (44% on Nb1 and 35% on Nb3) and 13% on O. A mode can be low because its atoms are heavy, so these shares needn't show which atom is held most loosely.", "A separate calculation of its harmonic spectrum, by frozen waves, found no imaginary mode at its own wavevectors."]}, "run_times": {"this_property": ["Drawing of randomly displaced supercells: 9 s on 4 vCPUs (AMD EPYC).", "r²SCAN+U single point, 146 runs (spin-polarised): from 14 s (136 atoms, 2 k-points) to 3.2 min (170 atoms, 4 k-points) on 16 vCPUs, summing to 2.3 h.", "PBEsol+U single point, 2 runs (34 atoms, spin-polarised): 37 s (3×3×3 k-mesh) and 2.0 min (100 k-points) on 16 vCPUs (Intel Xeon).", "PBEsol+U relaxation (34 atoms, 3×3×3 k-mesh, spin-polarised, 7 steps): 46 s on 16 vCPUs (Intel Xeon).", "PBEsol+U single point with band energies, 3 runs (34 atoms, 100 k-points, spin-polarised): from 76 s (bands at 59 k-points) to 3.5 min (bands at 125 k-points) on 16 vCPUs (Intel Xeon), summing to 6.9 min.", "PBEsol+U DFPT permittivity and Born charges with their ground state (34 atoms, 45 k-points, further k-points of its own for the field's response, spin-polarised): 4.7 min on 16 vCPUs (Intel Xeon).", "phono3py and FourPhonon, phonon Boltzmann transport with three-phonon scattering and randomly sampled four-phonon processes, after a fit of force constants to given forces (17 atoms, 405 three-phonon q-points): 32 min on 32 vCPUs (Intel Xeon).", "Together these used 58 vCPU-hours."]}}